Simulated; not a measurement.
{"formula": "KNbH2Cl8", "space_group": "P-1", "property": "one free layer's structure and bands, and the energy to peel it off the crystal", "method": {"name": "r²SCAN+rVV10, with HSE06 for the gap that is marked so", "program": "dft", "known_error": "In our tests its exfoliation energies lay within the wide scatter of measurements for three crystals and 35% under the one measurement for a fourth, the gaps of 11 monolayers were on average a fifth narrower than tunnelling spectra give on a substrate (which itself narrows them), and the ionisation energies of three dichalcogenides were within 0.15 eV of the usual values on a substrate, so that with the narrow gaps their affinities came out 0.4 to 0.6 eV too large, while wide-gap BN's ionisation energy was 1.5 eV too small. Those tests were all without HSE06."}, "notes": ["Here k is in the reciprocal vectors of the layer's cell.", "The layer's values leave out spin–orbit coupling.", "The shortest contact between the crystal's layers is Cl–Cl.", "The layer was relaxed with about 14 Å of vacuum between its images, keeping its symmetry, and wasn't tested for distortions or unstable vibrations. Its cell is converged to about 0.3% by its stress, with any steps made between relaxations in fixed cells.", "The space group and the ground state are the bulk crystal's, as are the sizes of the errors in the later notes, though their warnings about the method hold for the layer too.", "The remaining notes are on the crystal's structure and ground state.", "The gap of a halide in r²SCAN+rVV10 is typically 25 to 35% too narrow, by our tests."], "caution": "Some of these results are doubtful; see the notes after them.", "values": {"exfoliation_energy_meV_per_Å2": 10.7, "exfoliation_energy_meV_per_atom": 39, "layer_band_gap_eV": 2.71, "layer_gap_is_direct": null, "layer_least_direct_gap_eV": 2.74, "layer_least_direct_gap_at": "k = (0.5, 0)", "layer_band_gap_hse06_eV": 3.55, "layer_ionisation_energy_eV": 8.23, "layer_electron_affinity_eV": 5.52, "layer_magnetic_order": "none", "layer_thickness_between_outermost_nuclei_Å": 5.81, "layer_strain_when_freed_percent": {"least": -3.5, "greatest": 1.1}, "layer_spacing_in_the_crystal_Å": 6.56, "shortest_contact_between_layers_Å": 3.23}, "structure": {"free_layer": {"layer_group_in_its_standard_setting": "p-1", "cell": {"a": 6.364, "b": 6.773, "gamma": 97.5}, "columns": ["element", "x", "y", "height_Å"], "atoms": [["K", 0.0, 0.0, 0.0], ["Nb", 0.5, 0.5, 0.0], ["H", 0.3646, 0.8504, -2.505], ["H", 0.6354, 0.1496, 2.505], ["Cl", 0.1999, 0.9276, -2.906], ["Cl", 0.6565, 0.7022, -1.78], ["Cl", 0.1836, 0.4371, -1.232], ["Cl", 0.6186, 0.2172, -0.983], ["Cl", 0.3814, 0.7828, 0.983], ["Cl", 0.8164, 0.5628, 1.232], ["Cl", 0.3435, 0.2978, 1.78], ["Cl", 0.8001, 0.0724, 2.906]], "relaxed_in": "r²SCAN+rVV10"}, "bulk_crystal": {"cell": {"a": 6.384, "b": 6.96, "c": 6.593, "alpha": 91.58, "beta": 94.8, "gamma": 99.74}, "sites": [["K", "1a", 0, 0, 0], ["Nb", "1e", 0.5, 0.5, 0], ["H", "2i", 0.3633, 0.8156, 0.6257], ["Cl", "2i", 0.1912, 0.8892, 0.5829], ["Cl", "2i", 0.1689, 0.4145, 0.8066], ["Cl", "2i", 0.3958, 0.7866, 0.1242], ["Cl", "2i", 0.3566, 0.3266, 0.2798]], "relaxed_in": "r²SCAN+rVV10", "starting_structure": "a calculated one from the Alexandria database"}}, "ground_state": {"method": "r²SCAN+rVV10", "program": "dft", "energy_above_hull_meV_per_atom": 8, "magnetic_order": "none"}, "notes_on_the_results": {"notes": ["The layer's gap comes out indirect, with its valence top at k = (0.5, 0) and its conduction bottom at k = (0.5, −0.5), but by under 0.1 eV, too little for the method to settle.", "In HSE06, by the DFT code, at the same positions and without spin–orbit coupling, the layer's gap is 3.55 eV, direct or nearly so. The crystal's gap in HSE06 is 3.47 eV.", "The remaining notes are on the crystal's structure and ground state.", "The crystal's relaxation moved far from the starting structure."]}, "run_times": {"this_property": ["r²SCAN+rVV10 single point, 6 runs (12 atoms, 80 k-points): 6 s each on 16 vCPUs, summing to 36 s.", "r²SCAN+rVV10 single point, 2 runs (12 atoms, 16 k-points, cell with vacuum): 19 to 20 s each on 4 vCPUs (Intel Xeon).", "r²SCAN+rVV10 relaxation in a fixed cell, 8 runs (12 atoms): from 9 s (16 k-points, cell with vacuum, 6 steps) to 22 s (80 k-points, 7 steps) on 16 vCPUs, summing to 99 s.", "r²SCAN+rVV10 single point with band energies, 3 runs (12 atoms, 16 k-points, cell with vacuum): from 13 s (bands at 54 k-points) to 19 s (bands at 34 k-points) on 16 vCPUs, summing to 47 s.", "HSE06 single point with band energies (12 atoms, 12 k-points, bands at 4 k-points, cell with vacuum): 17 s on 32 vCPUs (AMD EPYC).", "HSE06 single point with band energies (12 atoms, 36 k-points, bands at 8 k-points): 16 s on 16 vCPUs (AMD EPYC).", "Together these used 64 vCPU-minutes."]}}